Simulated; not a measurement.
{"formula": "Na2AgUCl8", "space_group": "P2/m", "property": "relaxed structure and formation energy", "method": {"name": "r²SCAN+U (U = 1 eV on uranium)", "program": "dft", "known_error": "On oxides and halides of Ce and uranium in our tests, it missed measured formation enthalpies by 0.04 eV per atom on average."}, "notes": ["A learned potential took the relaxation's first steps, and DFT finished it. No distortion of lower symmetry was looked for, except any that an order of spins or orbitals brings, so the crystal may be unstable against one.", "The values with spin–orbit coupling rest on a further run, with no atom moved and the spins started along c. All the others leave it out.", "The hull is built from a list of measured and predicted phases of these elements, in the same method. Most of those were relaxed by a learned potential and then loosely by DFT, which in a few left the potential's cell as it was.", "The energies of the metals with a U, and of O₂, F₂ and Cl₂, each have a shift that is fitted to measured formation enthalpies.", "A label such as Cl1 counts that element's sites, in the structure's order.", "The formation energy is relative to bcc Na, fcc Ag, uranium's fitted energy and Cl₂'s fitted energy.", "Our list of phases has no other structure of this formula, so none was compared.", "The moments on uranium are the spins alone, without the orbital moment, which opposes the spin and is usually as large or larger. The real moments on uranium, and their order, may be quite different, or they may vanish.", "Uranium has no stable isotope, so this crystal is radioactive.", "Its gap is called direct or indirect in the zone of the magnetic cell, which is twice as large as the crystal's primitive cell and folds its bands.", "The formation energy isn't corrected for spin–orbit coupling.", "In our tests on UO₂, CeO₂ and CeF₃, the gap in r²SCAN+U was about 1 to 3 eV too narrow (against the measured gaps in Chen and Kaltsoyannis, J. Phys. Chem. C 126, 11426, 2022; Lukens et al., Chemical Science, 2023; and Itoh et al., Journal of Luminescence, 2009).", "With spin–orbit coupling a gap in r²SCAN+U is usually too narrow, so it needn't be nearer the real one than the gap without.", "r²SCAN+U can choose the wrong magnetic order, or give one to a crystal that really has none."], "caution": "Some of these results are doubtful; see the notes after them.", "structure": {"cell": {"a": 6.14, "b": 8.716, "c": 6.413, "beta": 94.83}, "sites": [["Na", "2i", 0, 0.2227, 0], ["Ag", "1g", 0.5, 0, 0.5], ["U", "1h", 0.5, 0.5, 0.5], ["Cl", "2m", 0.2329, 0, 0.2015], ["Cl", "2n", 0.2321, 0.5, 0.1721], ["Cl", "4o", 0.2787, 0.2925, 0.66]], "relaxed_in": "r²SCAN+U (U = 1 eV on uranium)", "before_relaxation": {"source": "a calculated one from the Alexandria database", "space_group": "P2/m", "cell": {"a": 6.314, "b": 9.017, "c": 6.479, "beta": 96.45}, "sites": [["Na", "2i", 0, 0.2203, 0], ["Ag", "1g", 0.5, 0, 0.5], ["U", "1h", 0.5, 0.5, 0.5], ["Cl", "2m", 0.2269, 0, 0.2065], ["Cl", "2n", 0.2222, 0.5, 0.1804], ["Cl", "4o", 0.2928, 0.3008, 0.6646]]}}, "values": {"formation_energy_eV_per_atom": -1.694, "energy_above_hull_meV_per_atom": 47, "band_gap_eV": 0.68, "gap_is_direct": false, "least_direct_gap_eV": 0.71, "density_g_per_cm3": 3.28, "volume_Å3_per_atom": 28.5, "magnetic_order": "antiferromagnetic", "kind_of_order_is_decided_in_this_method": false, "net_moment_μB_per_formula_unit": 0.0, "band_gap_with_spin_orbit_eV": 0.52, "dimensions_of_bonding": 3, "is_polar": false, "nearest_neighbours_Å": {"Ag–Cl": 2.41, "U–Cl": 2.53, "Na–Cl": 2.68}, "neighbours": {"Na": "6 Cl (2 at 2.68, 2 at 2.95 and 2 at 2.97 Å) [NaCl₆ octahedron, uneven bonds, angles 71 to 101°]", "Ag": "6 Cl (2 at 2.41 and 4 at 3.10 Å, the nearest two 180° apart)", "U": "6 Cl (4 at 2.53 and 2 at 2.56 Å) [UCl₆ octahedron]", "Cl1": "1 Ag at 2.41 Å and 2 Na at 2.68 Å", "Cl2": "1 U at 2.56 Å and 2 Na at 2.97 Å", "Cl3": "1 U at 2.53 Å, 1 Na at 2.95 Å and 1 Ag at 3.10 Å"}, "shortest_distances_of_other_pairs_Å": {"Na–Na": 3.88}, "lowest_mixture_of_other_formulas": [{"formula": "AgUCl6", "space_group": "R-3", "share_of_atoms": 0.667, "formation_energy_eV_per_atom": -1.568, "structure_is_from": "our own calculations"}, {"formula": "NaCl", "space_group": "Fm-3m", "share_of_atoms": 0.333, "formation_energy_eV_per_atom": -2.086, "structure_is_from": "the Materials Project"}], "energy_above_that_mixture_meV_per_atom": 47}, "notes_on_the_results": {"notes": ["The lowest orders that were compared lie within 1 meV per magnetic atom of each other, so in this method the crystal would order only below about 10 K, if at all, unless other pairs of spins couple more strongly.", "Through its 6 Cl, Na shares edges with 2 Na, and corners with 4 Ag and 4 U. Through its 6 Cl, Ag shares edges with 2 U, and corners with 8 Na. Through its 6 Cl, U shares edges with 2 Ag, and corners with 8 Na.", "The magnetic order is undecided, since the lowest states are too close to rank with confidence.", "The gap depends on the order: in r²SCAN+U and on the same k-points, another state, with a net moment of 1.0 μB per formula unit, has a gap that is 0.09 eV narrower.", "Occupations of the f shells' natural orbitals, out of 1 for each spin, with U = 1 eV on uranium: U, majority 1.00, 0.29, 0.24, 0.23, 0.08 × 3 and minority 0.16 × 2, 0.15, 0.08, 0.07 × 2, 0.00. These 5f orbitals are found without spin–orbit coupling, which would mix them, so the real states are combinations of them.", "The electrons with a U may settle in several states, and this is the lowest that a search found in this cell.", "Spin–orbit coupling changes the gap by at most a third, and on average narrows the direct gaps by under a third of the least one, so the bands are taken not to be inverted by it."]}, "run_times": {"relaxation_and_ground_state": ["The learned potential PET-OMat, first guess at the structure, which DFT may not use (12 atoms): 8 s on 4 vCPUs (Intel Xeon).", "r²SCAN+U single point, 7 runs: from 31 s (12 atoms, 36 k-points, light settings) to 74 s (12 atoms, 36 k-points, spin-polarised) on 4 vCPUs (Intel Xeon), summing to 6.5 min.", "r²SCAN+U single point, 10 runs (spin-polarised): from 19 s (24 atoms, 16 k-points, light settings) to 52 s (24 atoms, 54 k-points) on 16 vCPUs (Intel Xeon), summing to 5.2 min.", "r²SCAN+U search for the lowest filling of the orbitals, 2 runs (spin-polarised, light settings): 46 s (24 atoms, 5 k-points) and 2.5 min (12 atoms, 8 k-points) on 4 vCPUs (Intel Xeon).", "r²SCAN+U relaxation (12 atoms, 60 k-points, spin-polarised, 8 steps): 2.6 min on 16 vCPUs (Intel Xeon).", "r²SCAN+U single point with band energies, 3 runs (24 atoms, spin-polarised): from 20 s (16 k-points, bands at 9 k-points) to 1.7 min (54 k-points, bands at 91 k-points) on 16 vCPUs, summing to 3.4 min.", "r²SCAN+U+SOC single point with band energies, 2 runs (24 atoms, 16 k-points): 5.5 min (bands at 9 k-points) and 33 min (with a search for the band edges over many further k-points) on 16 vCPUs.", "Together these used 14 vCPU-hours."]}}